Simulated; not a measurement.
{"formula": "PtSe4", "space_group": "P2_1/c", "property": "orbital make-up of the electronic states", "method": {"name": "r²SCAN+rVV10, with Löwdin's projections of the states", "program": "our DFT code", "known_error": "In our tests on 61 crystals, our DFT code and VASP agreed within 0.05 eV on a centre and 1 point on a share nine times in ten, but another choice of orbitals often changes a share by 10 to 60% of itself, and typically moves a centre by 0.1 eV, or by 0.3 for an early metal's d and 0.7 for a metal's p."}, "notes": ["Our DFT code projects the states on free atoms' orbitals, made orthogonal by Löwdin's method, and our own script averages over energy, so counts and shares are approximate.", "A shell's centre is the mean energy of the middle 80% of its filled states, over all its element's atoms, and its marks are the means around their 10% and 90% points. Its count includes its share of the bonds, so a formally empty shell has one too.", "Energies are from the Fermi level, and states are counted down to −12 eV, or −17 for Se 4p. A shell may have gaps between its marks, so its centre is a mean and needn't be a level. Weight in a distant band can pull a mark far out, and the centre too.", "Densities of states are of both spins, and are converged to about 5%, except beside narrow peaks and in dips. Those at the Fermi level are averaged over about 0.1 eV, so beside a steep edge they take in its tail.", "The rest of the states lies in shells that aren't named, such as most elements' outer s, or in no orbital, as between the atoms. Most metals' empty p shells aren't projected on, so their neighbours' counts and shares take in part of that weight.", "These states are calculated without spin–orbit coupling, which would split Pt 5d and Se 4p."], "structure": {"cell": {"a": 6.639, "b": 4.978, "c": 6.886, "beta": 91.82}, "sites": [["Pt", "2a", 0, 0, 0], ["Se", "4e", 0.2007, 0.1945, 0.2816], ["Se", "4e", 0.2866, 0.6763, 0.9822]], "relaxed_in": "r²SCAN+rVV10", "starting_structure": "a calculated one from the Alexandria database"}, "values": {"filled_shells": {"Pt 5d": {"electrons_per_atom": 8.4, "centre_eV": -4.59, "lower_mark_eV": -6.5, "upper_mark_eV": -2.5}, "Se 4p": {"electrons_per_atom": 4.2, "centre_eV": -3.84, "lower_mark_eV": -7.5, "upper_mark_eV": -1.1}}, "states_at_the_fermi_level_per_eV_per_atom": 0.21, "mean_states_per_eV_per_atom_in_ranges_from_the_fermi_level": {"−1.5 to 0 eV": 0.43, "−0.3 to 0 eV": 0.18, "0 to 0.3 eV": 0.38, "0 to 1.5 eV": 0.39}, "shares_at_the_fermi_level_percent": {"Se 4p": 70, "Pt 5d": 23, "the rest": 7}, "states_at_the_fermi_level_per_eV_per_atom_of_its_element": {"Pt 5d": 0.25, "Se 4p": 0.18}}, "ground_state": {"method": "r²SCAN+rVV10", "program": "our DFT code", "energy_above_hull_meV_per_atom": 64, "magnetic_order": "none"}, "notes_on_the_results": {"notes": ["Within 1.5 eV of the Fermi level the density of states, per eV and atom and averaged over about 0.1 eV, is highest (0.61) at −1.20 eV. Within 1.5 eV of the Fermi level it is lowest (0.16) at −0.10 eV."]}, "run_times": {"this_property": ["Our DFT code, r²SCAN+rVV10 single point with density of states (10 atoms, 210 k-points, 1,300-point k-mesh for the density of states): 38 s on 16 vCPUs (AMD EPYC)."]}}